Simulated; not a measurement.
{"formula": "Cs6SBr4", "space_group": "R-3c", "property": "electric field gradients and quadrupole couplings", "method": {"name": "r²SCAN+rVV10", "program": "dft", "known_error": "In our tests on 74 crystals, 83 quadrupole couplings of various elements lay typically 10% from the measured ones, and within 25% four times in five, though small ones can be far off."}, "notes": ["The gradients are for atoms at rest. Vzz is the tensor's principal value of largest size. A coupling is the size of eQVzz/h, for the isotope's tabulated quadrupole moment Q (Stone, IAEA, INDC(NDS)-0833, 2021). A site's number counts its element's sites in the structure's order.", "The remaining notes are on the crystal's structure and ground state.", "The gap in r²SCAN+rVV10 is typically 20 to 30% too narrow, by our tests."], "structure": {"cell": {"a": 13.895, "c": 17.605}, "sites": [["Cs", "36f", 0.0363, 0.2031, 0.3925], ["S", "6b", 0, 0, 0], ["Br", "6a", 0, 0, 0.25], ["Br", "18e", 0.3879, 0, 0.25]], "relaxed_in": "r²SCAN+rVV10", "starting_structure": "a calculated one from the Alexandria database"}, "values": {"sites": {"Cs": {"Vzz_1e21_V_per_m2": -8.1, "asymmetry": 0.43, "isotope": "133Cs", "quadrupole_coupling_size_MHz": 0.672, "highest_NQR_line_MHz": 0.141}, "S": {"Vzz_1e21_V_per_m2": -0.116, "asymmetry": 0.0, "isotope": "33S", "quadrupole_coupling_size_MHz": 0.194, "highest_NQR_line_MHz": 0.097}, "Br1": {"Vzz_1e21_V_per_m2": -3.49, "asymmetry": 0.0, "Vzz_axis": "along c", "isotope": "79Br", "quadrupole_coupling_size_MHz": 26.0, "highest_NQR_line_MHz": 13.0}, "Br2": {"Vzz_1e21_V_per_m2": -2.08, "asymmetry": 0.09, "Vzz_axis": "at 31° to its shortest bond (to Cs)", "isotope": "79Br", "quadrupole_coupling_size_MHz": 15.5, "highest_NQR_line_MHz": 7.76}}}, "ground_state": {"method": "r²SCAN+rVV10", "program": "dft", "energy_above_hull_meV_per_atom": 66, "magnetic_order": "none"}, "notes_on_the_results": {"notes": ["By Löwdin's projections, Br1's p orbital along the axis of Vzz holds 1.80 electrons, and the two across it 1.82 each on average; Br2's p orbital along the axis of Vzz holds 1.81 electrons, and the two across it 1.82 each on average. These counts move charge from anions to cations, so they compare only between sites with like neighbours, and to about 0.03 electron. In our tests an imbalance of under 0.2 electron followed the gradient poorly."]}, "run_times": {"this_property": ["r²SCAN+rVV10 single point with electric field gradients (22 atoms, 54 k-points): 23 s on 16 vCPUs (Intel Xeon).", "r²SCAN+rVV10 single point (22 atoms, 54 k-points): 29 s on 16 vCPUs (Intel Xeon).", "Together these used 14 vCPU-minutes."]}}